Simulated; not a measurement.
{"formula": "Pb2GeS4", "space_group": "P2_1/c", "property": "spin–orbit splittings at the band edges", "method": {"name": "r²SCAN with spin–orbit coupling", "program": "dft", "known_error": "In our tests on 11 semiconductors with no atom heavier than tellurium, r²SCAN's split-off energies were typically 5% under the measured ones (in Carrier and Wei, arXiv:cond-mat/0403409), while its gaps are usually too narrow, and its spin splittings have had only one test against measurement (Sakano et al., arXiv:1205.3005)."}, "notes": ["The bands, and so the gap, were made self-consistent with spin–orbit coupling, with no atom moved.", "The crystal has an inversion, which with time reversal keeps every level twofold, so no band's spins are split.", "Coordinates of k are in the reciprocal axes of the conventional cell.", "The remaining notes are on the crystal's structure and ground state.", "The gap in r²SCAN+rVV10 is typically 20 to 30% too narrow, by our tests.", "With spin–orbit coupling a gap in r²SCAN+rVV10 is usually too narrow, so it needn't be nearer the real one than the gap without."], "caution": "The crystal's structure or ground state is in some doubt; see the notes after the results.", "values": {"r²SCAN_gap_without_the_coupling_eV": 2.21, "r²SCAN_gap_with_the_coupling_eV": 1.93, "valence_top_at": "zone-boundary point k = (0.5, 0, 0)", "conduction_bottom_at": "near k = (0.12, 0, −0.06)", "valence_spin_splitting_meV": 0, "valence_spin_splitting_coefficient_α_eV_Å": 0, "conduction_spin_splitting_meV": 0, "conduction_spin_splitting_coefficient_α_eV_Å": 0}, "measured": ["Measured: band gap 2.29 eV (α, monoclinic)."], "structure": {"cell": {"a": 7.966, "b": 9.04, "c": 10.878, "beta": 114.25}, "sites": [["Pb", "4e", 0.0387, 0.1768, 0.3406], ["Pb", "4e", 0.407, 0.0611, 0.1523], ["Ge", "4e", 0.286, 0.6892, 0.9941], ["S", "4e", 0.0811, 0.632, 0.4422], ["S", "4e", 0.2301, 0.5891, 0.7961], ["S", "4e", 0.2481, 0.5157, 0.1258], ["S", "4e", 0.4433, 0.2022, 0.8993]], "relaxed_in": "r²SCAN+rVV10", "starting_structure": "a measured one from the Crystallography Open Database"}, "ground_state": {"method": "r²SCAN+rVV10", "program": "dft", "energy_above_hull_meV_per_atom": 0, "magnetic_order": "none"}, "notes_on_the_results": {"notes": ["Without the coupling, neither edge is a threefold level that lies clear of the other bands, so no split-off energy is given.", "The remaining notes are on the crystal's structure and ground state.", "The ground state's band edges weren't searched for again with spin–orbit coupling, so its gap with that may be too wide."]}, "run_times": {"this_property": ["r²SCAN single point (28 atoms, 16 k-points): 19 s on 4 vCPUs (AMD EPYC).", "r²SCAN single point (28 atoms, 48 k-points): 13 s on 16 vCPUs (AMD EPYC).", "r²SCAN single point with band energies, 4 runs (28 atoms, 16 k-points): from 14 s (bands at 19 k-points) to 41 s (bands at 63 k-points) on 16 vCPUs (AMD EPYC), summing to 90 s.", "r²SCAN+SOC single point with band energies (28 atoms, 16 k-points, with a search for the band edges over many further k-points): 35 s on 16 vCPUs (AMD EPYC).", "Together these used 38 vCPU-minutes."]}}